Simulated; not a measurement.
{"formula": "MgMnPd14", "space_group": "P4/mmm", "property": "relaxed structure and formation energy", "method": {"name": "r²SCAN", "program": "dft", "known_error": "On magnetic metals in our tests, it missed measured formation enthalpies by 0.08 eV per atom and volumes by 2% on average. Its competing phases and elements may have used any of our builds. Put on one zero, their energies agreed within 0.13 meV per atom in nine of ten, but about one magnetic run in fifty ended in another state."}, "notes": ["A learned potential took the relaxation's first steps, and DFT finished it. No distortion of lower symmetry was looked for, except any that an order of spins or orbitals brings, so the crystal may be unstable against one.", "The hull is built from a list of measured and predicted phases of these elements, in the same method. Most of those were relaxed by a learned potential and then loosely by DFT, which in a few left the potential's cell as it was.", "In our tests the cohesive energies of 22 transition metals missed by 0.4 eV per atom on average, and a compound carries its elements' errors in proportion.", "The states at the Fermi level are averaged over about 0.1 eV.", "A label such as Pd1 counts that element's sites, in the structure's order.", "The formation energy is relative to hcp Mg, antiferromagnetic δ-Mn (lower in r²SCAN than its usual form) and fcc Pd (ferromagnetic in r²SCAN, unlike the real metal; the moments lower that metal by about 10 meV per Pd atom).", "Our list of phases has no other structure of this formula, so none was compared.", "r²SCAN can give a metal moments that are too large, or that the real one lacks, and can choose the wrong order."], "values": {"formation_energy_eV_per_atom": -0.222, "energy_above_hull_meV_per_atom": 8, "cohesive_energy_eV_per_atom": 4.12, "band_gap_eV": 0.0, "states_at_fermi_level_per_eV_per_atom": 1.01, "unenhanced_sommerfeld_coefficient_mJ_per_K2_per_mol_of_atoms": 2.39, "density_g_per_cm3": 10.89, "volume_Å3_per_atom": 14.96, "magnetic_order": "ferromagnetic", "kind_of_order_is_decided_in_this_method": true, "net_moment_μB_per_formula_unit": 7.54, "dimensions_of_bonding": 3, "is_polar": false, "nearest_neighbours_Å": {"Mn–Pd": 2.75, "Pd–Pd": 2.75, "Mg–Pd": 2.76}, "neighbours": {"Mg": "12 Pd at 2.76 Å [cuboctahedron]", "Mn": "12 Pd (8 at 2.75 and 4 at 2.76 Å) [cuboctahedron]", "Pd1, Pd2 and Pd3": "12 Pd at 2.76 to 2.79 Å [cuboctahedron]", "Pd4": "8 Pd at 2.75 Å, 2 Mg at 2.76 Å and 2 Mn at 2.76 Å [cuboctahedron]", "Pd5": "1 Mn at 2.75 Å, 10 Pd at 2.75 to 2.79 Å and 1 Mg at 2.76 Å [cuboctahedron]"}, "shortest_distances_of_other_pairs_Å": {"Mg–Mn": 3.9}, "lowest_mixture_of_other_formulas": [{"formula": "MgPd7", "space_group": "Fm-3m", "share_of_atoms": 0.5, "formation_energy_eV_per_atom": -0.263, "structure_is_by_analogy": true}, {"formula": "MnPd7", "space_group": "Fm-3m", "share_of_atoms": 0.5, "formation_energy_eV_per_atom": -0.198, "structure_is_from": "OQMD"}], "energy_above_that_mixture_meV_per_atom": 8}, "structure": {"cell": {"a": 5.519, "c": 7.856}, "sites": [["Mg", "1a", 0, 0, 0], ["Mn", "1c", 0.5, 0.5, 0], ["Pd", "1b", 0, 0, 0.5], ["Pd", "1d", 0.5, 0.5, 0.5], ["Pd", "2e", 0, 0.5, 0.5], ["Pd", "2f", 0, 0.5, 0], ["Pd", "8r", 0.2508, 0.2508, 0.2472]], "relaxed_in": "r²SCAN", "before_relaxation": {"source": "a calculated one from the Alexandria database", "space_group": "P4/mmm", "cell": {"a": 5.579, "c": 7.897}, "sites": [["Mg", "1a", 0, 0, 0], ["Mn", "1c", 0.5, 0.5, 0], ["Pd", "1b", 0, 0, 0.5], ["Pd", "1d", 0.5, 0.5, 0.5], ["Pd", "2e", 0, 0.5, 0.5], ["Pd", "2f", 0, 0.5, 0], ["Pd", "8r", 0.2512, 0.2512, 0.2467]]}}, "run_times": {"relaxation_and_ground_state": ["The learned potential PET-OMat, first guess at the structure, which DFT may not use (16 atoms): 17 s on 4 vCPUs (AMD EPYC).", "r²SCAN single point, 4 runs (16 atoms, spin-polarised): from 19 s (36 k-points) to 34 s (200 k-points, light settings) on 4 vCPUs (Intel Xeon), summing to 1.9 min.", "r²SCAN single point, 11 runs (spin-polarised): from 11 s (16 atoms, 256 k-points, light settings) to 13 min (64 atoms, 288 k-points) on 16 vCPUs, summing to 23 min.", "r²SCAN relaxation, 2 runs (spin-polarised, 4 steps): 30 s (16 atoms, 150 k-points) and 3.9 min (32 atoms, 576 k-points) on 16 vCPUs (Intel Xeon).", "r²SCAN single point with band energies (16 atoms, 1,152 k-points, bands at 100 k-points, spin-polarised): 1.8 min on 16 vCPUs (Intel Xeon).", "Together these used 7.8 vCPU-hours."]}}